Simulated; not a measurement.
{"formula": "NaVO2F2", "space_group": "P2_1", "property": "point defect", "of": {"defect": "Na vacancy"}, "method": {"name": "r²SCAN supercell at one k-point, searched from several starting structures in PBEsol, corrected for its size, and set against HSE06's band edges", "program": "VASP 6.6.1, with our DFT code for the band edges and the permittivity, and pydefect 0.10.1 for the correction"}, "notes": ["Charges from +1 to −1 were calculated, in a supercell of 72 atoms whose images lie 9.5 Å apart. There, at one mean-value k-point, away from Γ, VASP relaxed eight defect structures with PBEsol, and then, with r²SCAN, the best at each charge that the defect held. A relaxation stops, often at its first step in the second functional, once it is predicted to gain under 4 meV more in the first or 8 meV in the second, and that gain is counted. One that runs out of steps may have up to 50 meV left. The size correction (after Kumagai and Oba) uses a static permittivity of 6 to 23 by axis.", "In such a compound of V, HSE06's gap may be too wide as well as too narrow, and the levels' depths err with it. The edges' error also passes into the formation energies of charged states, and of those with a shallow or localised carrier.", "The remaining notes are on the crystal's structure and ground state.", "In a chromate or an alkali metal's vanadate, the gap in r²SCAN can be too wide, as four were by 15 to 23% in our tests."], "caution": "Some of these results are doubtful; see the notes after them.", "structure": {"cell": {"a": 6.38, "b": 3.532, "c": 7.151, "beta": 109.55}, "sites": [["Na", "2a", 0.1294, 0, 0.2143], ["V", "2a", 0.3638, 0.0394, 0.7854], ["O", "2a", 0.2162, 0.0427, 0.5582], ["O", "2a", 0.4065, 0.5116, 0.8598], ["F", "2a", 0.1237, 0.9988, 0.8873], ["F", "2a", 0.3587, 0.4985, 0.2423]], "relaxed_in": "r²SCAN", "starting_structure": "a measured one from the Crystallography Open Database"}, "values": {"host_band_gap_eV": 3.86, "stable_charges": [0, -1], "transition_levels": [{"charges": "0/-1", "above_valence_band_eV": 1.17, "below_conduction_band_eV": 2.69}], "formation_energy_with_fermi_level_at_valence_band_top_eV": {"0": 2.3, "-1": 3.46}, "formation_energy_with_fermi_level_in_mid_gap_eV": 1.53, "growth_for_these_energies": {"favours_the_defect": "most", "chemical_potentials_from_elements_at_0_K_eV": {"Na": -3.68}, "in_equilibrium_with": ["O₂ gas at 1000 K and 1 bar", "solid NaVOF₄ (structure by analogy)", "solid V₂O₅ from the Materials Project"]}, "opposite_growth": {"chemical_potentials_from_elements_at_0_K_eV": {"Na": -3.01}, "in_equilibrium_with": ["solid NaVO₃ from the Materials Project", "solid Na₂VOF₄ from the Materials Project"], "adds_to_formation_energy_eV": 0.67}, "unpaired_electrons": {"0": 1, "-1": 0}, "capture_of_a_carrier": {"charge_before": 0, "captures": "electron", "zero_phonon_line_eV": 2.69, "relaxation_energy_eV": 1.71, "mean_phonon_energy_meV": 57, "huang_rhys_factor": 30.2, "classical_barrier_to_nonradiative_capture_eV": 0.14, "emission_peak_if_radiative_eV": 0.99, "emission_width_at_300_K_eV": 0.82}}, "ground_state": {"method": "r²SCAN", "program": "our DFT code", "energy_above_hull_meV_per_atom": 0, "magnetic_order": "none"}, "notes_on_the_results": {"notes": ["Aligned by the mean electrostatic potential, HSE06's valence-band top lies 0.72 eV below r²SCAN's, and its conduction-band bottom 0.56 eV above r²SCAN's, whose gap is 2.57 eV with the supercell's settings. Unless it is said below, a deep level stays put while those edges move, so its depth changes by that edge's shift.", "At a charge of −1, its 5 nearest F (at first 2.26 to 2.34 Å away) move about 0.1 Å outwards, and its nearest O (at first 2.34 Å away) moves about 0.05 Å outwards. At a charge of 0, with one unpaired electron and 77% of the atoms' spin on one O, its 5 nearest F (at first 2.26 to 2.34 Å away) move about 0.05 Å outwards, and its nearest O (at first 2.34 Å away) moves by under 0.05 Å on average.", "At a charge of 0 the defect can capture an electron from the conduction-band bottom, which frees 2.69 eV. The atoms then move, by 3.6 amu^½ Å in mass-weighted distance, and give 1.71 eV to phonons, so the emission peaks at 0.99 eV. Of that relaxation, 0.36 eV is the correction for the cell's size, mostly for the ions' polarisation beyond it. The motion and its forces are only those within the cell. By the forces that set off that motion, the phonons' mean energy is 57 meV, and so the Huang–Rhys factor is 30. That makes the band 0.73 eV wide at half its height in the cold, and 0.82 eV at 300 K. The two states' parabolas cross 0.14 eV up, which is the classical barrier to capture without light. Any error in HSE06's gap passes into these energies. Stiff modes rule the phonons' mean energy, so the Huang–Rhys factor is a lower bound. The electron is taken from its band's edge, though by this method it first traps itself in this crystal, by 0.77 eV, which would lower the zero-phonon line by as much. In our tests in GaN, this method's emission peaks were 0.15 to 0.9 eV too low.", "With the Fermi level at the valence-band top, the formation energy is 3.62 eV at a charge of +1. By these runs that charge is never stable, and in a larger cell the defect may not keep it.", "F₂ and O₂ are taken as no richer than at 1000 K and 1 bar, and all else is at 0 K. With the Fermi level less than 0.40 eV below the conduction-band bottom its energy is below zero, so it would form until it had pushed the Fermi level back."], "on_the_method": {"known_error": "This sort of defect wasn't checked systematically, but donors' levels deeper than 0.1 eV were 0.4 eV from measured ones on average, and anion vacancies' 0.6 eV; formation energies were 0.5 eV off for Schottky and Frenkel pairs, nearly all in halides, and a like calculation of neutral oxygen vacancies was 0.8 eV off."}}, "run_times": {"this_property": ["Our DFT code, r²SCAN single point (12 atoms, 60 k-points): 9 s on 4 vCPUs (AMD EPYC).", "Our DFT code, HSE06 single point with band energies (12 atoms, 60 k-points, bands at 4 k-points): 59 s on 16 vCPUs (AMD EPYC).", "Our DFT code, r²SCAN single point with band energies (12 atoms, 128 k-points, bands at 4 k-points): 13 s on 4 vCPUs (AMD EPYC).", "Our DFT code, r²SCAN DFPT Γ-point phonons, permittivity and Born charges with their ground state (12 atoms, 60 k-points, further k-points of its own for the field's response): 30 s on 16 vCPUs (AMD EPYC).", "pydefect, finite-size charge corrections, 9 runs: 3 s each on 4 vCPUs (AMD EPYC), summing to 27 s.", "Its runs, timed or not, include those on the perfect crystal, and any on an element, but not those behind its hull of competing phases."]}}